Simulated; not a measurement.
{"formula": "Sc4TeS2", "space_group": "Cmcm", "property": "optical response and colour of a metal", "method": {"name": "r²SCAN", "program": "dft", "known_error": "In our tests on 21 metals, its reflectance near 633 nm missed the measured one by 4 percentage points in the median, but by 19 to 28 in copper, TiN and AuAl₂, and in an earlier test by 38 in VN."}, "notes": ["The spectrum is that of independent particles, without local fields or spin–orbit coupling. The free electrons' damping isn't calculated, but taken as 0.1 eV. The transitions between bands are smeared by 0.1 eV, and their lifetimes, which would smooth peaks and dips, are left out.", "A reflectance is a flat surface's at normal incidence, and the colour is that of its mirror reflection in daylight. They and ε are means over polarisations. The film is free-standing and has that mean ε, and the sunlight is AM1.5G. The sphere is far smaller than the wavelength, and a value for a range is a mean over photon energy.", "The lowest plasmon is taken as the first energy at which ε₁ rises through zero with an ε₂ under 2, or under 5 if that zero is sharp. The strongest peak of energy loss can lie far higher. Over 8 eV ε₁ often grazes zero, so the plasmon can be many eV wide, and another zero could have counted. Its energy hasn't been tested against measurement."], "structure": {"cell": {"a": 3.746, "b": 12.22, "c": 12.466}, "sites": [["Sc", "4a", 0, 0, 0], ["Sc", "4c", 0, 0.4223, 0.25], ["Sc", "8f", 0, 0.2658, 0.6158], ["Te", "4c", 0, 0.1035, 0.25], ["S", "8f", 0, 0.3656, 0.0588]], "relaxed_in": "r²SCAN", "starting_structure": "a calculated one from the Alexandria database"}, "values": {"unscreened_plasma_energy_of_free_electrons_eV": 2.38, "least_unscreened_plasma_energy_over_polarisations_eV": 1.83, "polarisation_of_plasmon_and_onset": "along a", "lowest_plasmon_eV": 18.03, "interband_onset_eV": null, "reflectance_percent": {"450 nm": 42, "550 nm": 52, "633 nm": 55, "650 nm": 56}, "permittivity_at_633_nm": {"ε1": -4.3, "ε2": 14}, "interband_ε2": {"0.5 eV": 64, "0.75 eV": 50, "1 eV": 29, "1.25 eV": 21, "1.5 eV": 18, "2 eV": 14, "3 eV": 6.0, "5 eV": 7.4}, "plasmonic_quality_−ε1/ε2_at_633_nm": 0.3, "colour_CIELAB": {"L*": 77, "a*": -1, "b*": 11, "C*": 11}, "sunlight_absorbed_by_an_opaque_piece_percent": 45, "daylight_through_a_10_nm_film_percent": 38, "width_of_hyperbolic_range_eV": 0.0, "absorption_of_a_small_sphere_in_water_um2_per_um3": {"400 to 700 nm": 29, "700 to 1350 nm": 7.1}, "mean_interband_ε2_from_800_to_2500_nm": 35}, "ground_state": {"method": "r²SCAN", "program": "dft", "energy_above_hull_meV_per_atom": 26, "magnetic_order": "none"}, "notes_on_the_results": {"notes": ["The free electrons' plasma energy is 2.38 eV (3.0 along a, 2.1 along b and 1.8 along c). The plasmon is given for light polarised along a, where the crystal conducts best. That polarisation's ε₁ first rises through zero at 2.57 eV, but with an ε₂ of 6.4 that is too damped to count as a plasmon. The lowest zero that is sharp, or has little loss, is the plasmon at 18.03 eV.", "Up to 8 eV, the mean ε₂ of the transitions between bands has a local peak of 7.5 at 5.0 eV. For light polarised along a, the ε₂ of the transitions between bands is already over 1 at 0.3 eV, the lowest energy that is looked at, so no onset is given. A clear window, in which it stays under 1 just above the plasmon, is looked for only where the plasmon lies under 5 eV.", "At 633 nm, depending on the polarisation, it reflects 52% along a, 56% along b and 57% along c, a contrast of 5 points.", "Between 0.5 and 5 eV, a small sphere of it in water absorbs with its most prominent peak at 3.20 eV, where its cross-section for each volume is 48 μm² per μm³ and ε is −0.38 + 4.8i for the polarisation that absorbs most. The sphere's plasmon needs ε₁ near −3.5 and a small ε₂.", "From 7.11 eV to 8 eV, the highest that is looked at, ε₁ is negative for one polarisation and positive for another, and that is the widest of several such stretches. But to count as hyperbolic it has to be larger in size than ε₂ in both, and no such range is 0.05 eV wide. Within that stretch it comes nearest at 7.68 eV, where ε is −0.59 + 5.7i along a, 0.11 + 5.2i along b and 0.51 + 4.7i along c."]}, "run_times": {"this_property": ["r²SCAN single point with independent-particle optics (14 atoms, 240 k-points, 122 empty bands): 43 min on 4 vCPUs (AMD EPYC)."]}}